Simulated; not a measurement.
{"formula": "RbHg2", "space_group": "Imma", "property": "surface energy and work function", "of": {"face": "(1 0 1)", "termination": "Rb, with 2 Hg at 1.31 Å beneath it as cut"}, "method": {"name": "r²SCAN on a slab", "program": "dft", "known_error": "In our r²SCAN tests, work functions were 0.2 eV too low on average and up to 0.7 (37 faces of 16 crystals), and five elements' mean surface energies within 21% of measurement; compounds' are untested."}, "notes": ["The surface stress is rough: in our test on one face of a metal, it went from 0.8 to 1.9 N/m with the mesh and the thickness.", "The cut breaks 26.7 Rb–Hg (3.70 to 3.95 Å), 6.7 Rb–Rb (4.30 to 4.53 Å) and 4.5 Hg–Hg (3.12 Å) bonds per nm², for the two new faces together.", "The slab is bare and stoichiometric. A learned potential (PET-OMat) chose its cut and starting positions, from which r²SCAN relaxed it. A reconstruction may have been missed, and no other thickness was tried.", "The values leave out spin–orbit coupling."], "caution": "Some of these results are doubtful; see the notes after them.", "values": {"surface_energy_J_per_m2": 0.27, "work_function_eV": 1.86, "tensile_surface_stress_averaged_over_directions_N_per_m": 0.3, "outer_atoms_move_out_from_slab_middle_A": {"Rb": -0.12}}, "structure": {"cell": {"a": 5.357, "b": 8.371, "c": 9.297}, "sites": [["Rb", "4e", 0, 0.25, 0.0537], ["Hg", "8h", 0, 0.0629, 0.6637]], "relaxed_in": "r²SCAN", "starting_structure": "a calculated one from the Materials Project", "slab": {"atoms": 18, "thickness_A": 13.9, "surface_cell": {"a": 6.8, "b": 6.8, "gamma": 104.1}}}, "ground_state": {"method": "r²SCAN", "program": "dft", "energy_above_hull_meV_per_atom": 0, "magnetic_order": "none"}, "notes_on_the_results": {"notes": ["The atoms of so soft a crystal can stay where the learned potential left them, with forces under the limit, so the outer atoms' moves are unsure.", "Another cut of this face gives 0.32 J/m².", "The remaining notes are on the crystal's structure and ground state.", "Learned potentials relaxed some other structures of this formula and put them higher, and DFT didn't calculate them, so one may still be lower."]}, "run_times": {"this_property": ["The learned potential PET-OMat, first guess at the structure, which DFT may not use (6 atoms): 10 s on 4 vCPUs (AMD EPYC).", "The learned potential PET-OMat, screening and relaxations of candidate slabs, 3 runs (at most 112 atoms): from 28 s (1 face) to 2.4 min (12 faces) on 16 vCPUs, summing to 3.5 min.", "r²SCAN relaxation in a fixed cell, 6 runs (18 atoms, cell with vacuum): from 21 s (35 k-points, 4 steps) to 40 s (49 k-points, 7 steps) on 16 vCPUs (AMD EPYC), summing to 2.8 min.", "r²SCAN single point, 8 runs: from 12 s (6 atoms, 11×11×11 k-mesh) to 31 s (18 atoms, 121 k-points, cell with vacuum) on 16 vCPUs (AMD EPYC), summing to 3.1 min.", "r²SCAN single point (6 atoms, 896 k-points): 65 s on 4 vCPUs (Intel Xeon).", "Together these used 2.6 vCPU-hours.", "These runs were for 6 cuts of its faces together."]}}